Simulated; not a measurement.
{"material": "PdGa on CdTe(110)", "family": "metallic compounds on III–V and II–VI semiconductors", "design": {"semiconductor": "CdTe", "face": "(110)", "contact": "PdGa"}, "name": "PdGa on CdTe(110)", "semiconductor": "CdTe", "semiconductor_face": "(110)", "contact": "PdGa", "contact_structure": "relaxed from COD 8103055", "contact_space_group": "P2_13", "spin": "none, so any magnetic order is left out", "terminating_element": null, "segregated_element": null, "method": "Periodic cells of alternating semiconductor and contact, each with two interfaces and its own orientation of the contact, which takes the strain. The learned potential PET-MAD chose each cell's endings and arrangement. Our DFT code then relaxed all but the semiconductor's middle in r²SCAN (PAW, 480 eV). A barrier joins r²SCAN's Fermi level to the bulk's HSE06 band edges through the electrostatic potential in that middle, with spin–orbit coupling in the valence edge. It and the interface energy are means of the cell's two interfaces. The interface energy is against the bulk semiconductor and the strained contact, whose strain energy is the learned potential's, at the chemical potentials given, which are in the middle of any range that is left free, and against the pure element for any added atoms. That with no reservoir has each cell at the potentials that favour it least, of those that the two crystals allow. A relaxation has settled once its forces are under 0.12 eV/Å and the next step promises under 0.03 eV, or once they are under 0.35 eV/Å and two steps have gained under 0.03 eV.", "check_against_measurements": {"summary": "This method failed its comparison with measurements on such contacts. Against 47 published barriers of cleanly laid contacts on III–V crystals, nearly all pure metals and two on an antimony-covered face, it was 0.30 eV off (root mean square), and 0.19 eV too low on average. The difference between two contacts on one crystal was 0.22 eV off, which is worse than the 0.17 eV of predicting none, though the difference between two semiconductors under one metal did beat that. These compounds, the ordered alloys and interface energies are unchecked. So these values are this method's, and aren't known to be a real contact's.", "properties": {}}, "notes": ["every interface is clean and at 0 K; the search lets the outer 3 to 4 Å of each crystal mix, which for a reactive metal can take up most or all of the contact, as that may be only 11 Å thick", "the search is short and can miss the lowest arrangement, and the barriers have no image lowering or band bending", "the k-mesh is shifted to leave out the zone's centre, so states at a band's very edge aren't sampled; a negative barrier means that the Fermi level lies in the band, and its size is rough", "VASP supplied the band edges' small steps from the k-mesh to the true extrema, and the spin–orbit shift", "the comparison with measurements above has no II–VI crystal; in a separate one, electron barriers on ZnS, ZnTe and CdTe were nearly 0.4 eV too low"], "caution": "Some of these results are doubtful; see the notes after them.", "electron_barrier_eV": 0.23, "hole_barrier_eV": 1.02, "hse06_band_gap_eV": 1.24, "interface_energy_J_per_m2": 0.99, "interface_energy_with_no_reservoir_J_per_m2": 1.32, "values_are": "means over the cells", "cells_without_a_result": 0, "barrier_standard_error_eV": 0.07, "barrier_standard_error_is": "from the 0.14 eV by which such a contact's cells usually scatter", "chemical_potentials_against_the_elements_eV": {"Cd": -0.57, "Te": -0.57, "Pd": -0.66, "Ga": -0.66}, "cells": [{"contact_face": "(100)", "contact_strains_percent": [0.3, -5.4], "area_angstrom2": 91.3, "formula": "Cd37Ga39Pd40Te36", "electron_barrier_eV": 0.24, "hole_barrier_eV": 1.0, "interface_energy_J_per_m2": 1.03, "k_mesh": [4, 2, 1], "largest_force_eV_per_angstrom": 0.064, "relaxation_settled": true, "thickest_mixed_layer_angstrom": 0.0, "contact_atoms": 79, "contact_atoms_over_3.6_angstrom_from_the_semiconductors": 52, "structure_from_the_learned_potential": {"lattice_angstrom": [[0.0, 6.561, 0.0], [-13.917, 0.0, 0.0], [-3.259, -2.122, 40.822]], "species": ["Ga", "Ga", "Ga", "Ga", "Pd", "Pd", "Pd", "Pd", "Pd", "Pd", "Pd", "Ga", "Pd", "Ga", "Ga", "Ga", "Ga", "Pd", "Pd", "Ga", "Ga", "Pd", "Ga", "Pd", "Cd", "Cd", "Cd", "Te", "Cd", "Te", "Te", "Te", "Te", "Cd", "Cd", "Cd", "Te", "Te", "Te", "Te", "Cd", "Cd", "Cd", "Te", "Te", "Te", "Cd", "Cd", "Cd", "Te", "Te", "Te", "Cd", "Cd", "Cd", "Te", "Te", "Te", "Cd", "Cd", "Cd", "Te", "Te", "Te", "Cd", "Cd", "Cd", "Te", "Te", "Te", "Cd", "Cd", "Cd", "Te", "Te", "Te", "Cd", "Cd", "Cd", "Cd", "Te", "Cd", "Te", "Cd", "Te", "Cd", "Te", "Cd", "Te", "Te", "Cd", "Cd", "Te", "Te", "Cd", "Cd", "Te", "Pd", "Pd", "Pd", "Ga", "Ga", "Pd", "Ga", "Ga", "Ga", "Ga", "Ga", "Pd", "Pd", "Pd", "Pd", "Pd", "Ga", "Pd", "Ga", "Pd", "Pd", "Ga", "Ga", "Ga", "Ga", "Ga", "Ga", "Pd", "Pd", "Pd", "Pd", "Pd", "Pd", "Pd", "Pd", "Ga", "Ga", "Ga", "Ga", "Ga", "Ga", "Ga", "Ga", "Pd", "Pd", "Pd", "Pd", "Pd", "Pd", "Pd", "Pd", "Ga", "Ga", "Ga", "Ga"], "cartesian_positions_angstrom": [[-7.636, 2.284, -16.468], [-4.152, 5.58, -16.383], [-0.67, 2.276, -16.326], [-11.096, 5.572, -16.344], [-5.246, 1.366, -16.439], [-8.738, 4.651, -16.421], [-12.22, 1.349, -16.392], [-1.762, 4.63, -16.289], [-6.298, 5.625, -14.989], [-9.738, 2.327, -14.988], [-13.197, 5.644, -14.89], [-12.197, 3.32, -14.79], [-2.774, 2.342, -14.805], [-5.221, 3.37, -14.783], [-1.716, 0.082, -14.749], [-8.728, 0.054, -14.719], [-8.002, 3.915, -14.016], [-6.924, 1.663, -13.981], [-3.477, 4.992, -13.906], [-4.568, 0.726, -13.921], [-11.403, 0.686, -13.891], [-10.414, 4.892, -13.84], [-1.026, 3.988, -13.797], [-13.85, 1.635, -13.677], [-6.745, 6.222, -12.164], [-2.333, 2.005, -12.125], [-12.042, 3.138, -11.974], [-13.73, 5.719, -11.984], [-6.63, 2.798, -11.568], [-9.154, 4.712, -11.399], [-4.42, 4.652, -11.355], [-11.626, 1.819, -9.434], [-2.32, 1.647, -9.342], [-4.524, 6.452, -9.141], [-9.389, 0.087, -9.28], [-13.878, 0.098, -9.208], [-6.916, 1.482, -9.105], [0.024, 4.926, -6.996], [-9.315, 4.957, -6.982], [-4.638, 4.835, -6.863], [-11.579, 3.266, -6.959], [-7.02, 3.304, -6.915], [-2.287, 3.29, -6.95], [-11.598, 1.64, -4.639], [-6.959, 1.64, -4.639], [-2.32, 1.64, -4.639], [-9.278, 0.0, -4.639], [-4.639, 0.0, -4.639], [0.0, 0.0, -4.639], [-9.278, 4.92, -2.32], [-4.639, 4.92, -2.32], [0.0, 4.92, -2.32], [-6.959, 3.28, -2.32], [-2.32, 3.28, -2.32], [-11.598, 3.28, -2.32], [-6.959, 1.64, 0.0], [-2.32, 1.64, 0.0], [-11.598, 1.64, 0.0], [-4.639, 0.0, 0.0], [0.0, 0.0, 0.0], [-9.278, 0.0, 0.0], [-4.639, 4.92, 2.32], [0.0, 4.92, 2.32], [-9.278, 4.92, 2.32], [-2.32, 3.28, 2.32], [-11.598, 3.28, 2.32], [-6.959, 3.28, 2.32], [-2.32, 1.64, 4.639], [-11.598, 1.64, 4.639], [-6.959, 1.64, 4.639], [0.0, 0.0, 4.639], [-9.278, 0.0, 4.639], [-4.639, 0.0, 4.639], [0.028, 4.878, 6.906], [-9.244, 4.966, 7.014], [-4.685, 4.918, 6.966], [-11.524, 3.292, 6.934], [-6.986, 3.235, 7.001], [-2.345, 3.334, 6.886], [-13.839, 0.06, 9.118], [-2.341, 1.558, 9.105], [-4.738, 0.017, 9.26], [-11.534, 1.661, 9.267], [-9.229, 6.55, 9.388], [-6.975, 1.714, 9.446], [-2.377, 3.477, 11.114], [-13.902, 4.92, 11.398], [-11.565, 3.294, 11.59], [-4.701, 4.963, 11.627], [-9.221, 4.874, 11.717], [-6.923, 3.168, 11.939], [-0.177, 0.22, 13.438], [-2.456, 1.988, 13.546], [-11.508, 1.467, 13.814], [-4.107, 6.309, 14.059], [-9.369, 6.001, 14.314], [-7.52, 1.834, 14.442], [-9.516, 3.49, 15.858], [-2.603, 3.416, 15.912], [-12.95, 0.202, 15.925], [-11.932, 4.436, 15.958], [-4.974, 4.396, 15.956], [-6.038, 0.14, 15.956], [-1.405, 1.159, 16.059], [-0.884, 5.128, 16.627], [-11.273, 1.887, 16.807], [-7.91, 5.208, 16.799], [-4.408, 1.859, 16.841], [-3.272, 6.131, 16.86], [-6.788, 2.858, 16.846], [-10.272, 6.084, 16.947], [-13.69, 2.856, 16.982], [-9.222, 1.838, 18.379], [-6.842, 0.842, 18.371], [-5.751, 5.124, 18.375], [-3.279, 4.128, 18.402], [-12.729, 5.139, 18.423], [-2.27, 1.839, 18.428], [-10.258, 4.096, 18.423], [-13.738, 0.838, 18.462], [-3.963, 0.169, 19.363], [-0.479, 3.484, 19.404], [-10.906, 0.195, 19.371], [-7.431, 3.457, 19.332], [-1.564, 5.804, 19.431], [-11.998, 2.538, 19.447], [-8.517, 5.793, 19.419], [-5.046, 2.52, 19.398], [-13.035, 0.255, 20.905], [-9.539, 3.526, 20.877], [-6.069, 0.249, 20.871], [-2.613, 3.516, 20.904], [-1.576, 1.238, 20.982], [-12.003, 4.535, 20.955], [-8.494, 1.255, 20.928], [-5.049, 4.522, 20.949], [-0.943, 5.182, 21.899], [-11.36, 1.919, 21.897], [-7.863, 5.192, 21.889], [-4.415, 1.904, 21.927], [-3.334, 6.125, 21.942], [-13.771, 2.852, 21.952], [-10.264, 6.144, 21.885], [-6.785, 2.854, 21.934], [-2.306, 1.844, 23.434], [-12.735, 5.127, 23.374], [-9.227, 1.861, 23.362], [-5.758, 5.144, 23.428], [-13.779, 0.844, 23.459], [-10.285, 4.136, 23.427], [-6.772, 0.866, 23.503], [-3.332, 4.126, 23.503]]}, "structure_relaxed_in_r2scan": {"lattice_angstrom": [[0.0, 6.561, 0.0], [-13.917, 0.0, 0.0], [-3.251, -2.118, 40.84]], "species": ["Ga", "Ga", "Ga", "Ga", "Pd", "Pd", "Pd", "Pd", "Pd", "Pd", "Pd", "Ga", "Pd", "Ga", "Ga", "Ga", "Ga", "Pd", "Pd", "Ga", "Ga", "Pd", "Ga", "Pd", "Cd", "Cd", "Cd", "Te", "Cd", "Te", "Te", "Te", "Te", "Cd", "Cd", "Cd", "Te", "Te", "Te", "Te", "Cd", "Cd", "Cd", "Te", "Te", "Te", "Cd", "Cd", "Cd", "Te", "Te", "Te", "Cd", "Cd", "Cd", "Te", "Te", "Te", "Cd", "Cd", "Cd", "Te", "Te", "Te", "Cd", "Cd", "Cd", "Te", "Te", "Te", "Cd", "Cd", "Cd", "Te", "Te", "Te", "Cd", "Cd", "Cd", "Cd", "Te", "Cd", "Te", "Cd", "Te", "Cd", "Te", "Cd", "Te", "Te", "Cd", "Cd", "Te", "Te", "Cd", "Cd", "Te", "Pd", "Pd", "Pd", "Ga", "Ga", "Pd", "Ga", "Ga", "Ga", "Ga", "Ga", "Pd", "Pd", "Pd", "Pd", "Pd", "Ga", "Pd", "Ga", "Pd", "Pd", "Ga", "Ga", "Ga", "Ga", "Ga", "Ga", "Pd", "Pd", "Pd", "Pd", "Pd", "Pd", "Pd", "Pd", "Ga", "Ga", "Ga", "Ga", "Ga", "Ga", "Ga", "Ga", "Pd", "Pd", "Pd", "Pd", "Pd", "Pd", "Pd", "Pd", "Ga", "Ga", "Ga", "Ga"], "cartesian_positions_angstrom": [[-7.626, 2.279, -16.47], [-4.154, 5.579, -16.376], [-0.664, 2.265, -16.371], [-11.08, 5.547, -16.383], [-5.237, 1.381, -16.418], [-8.708, 4.658, -16.416], [-12.213, 1.34, -16.398], [-1.756, 4.624, -16.285], [-6.305, 5.613, -15.001], [-9.732, 2.314, -15.004], [-13.164, 5.601, -14.968], [-12.179, 3.292, -14.81], [-2.76, 2.298, -14.818], [-5.206, 3.382, -14.816], [-1.665, 0.085, -14.829], [-8.71, 0.066, -14.781], [-7.993, 3.899, -14.052], [-6.92, 1.662, -13.964], [-3.484, 5.001, -13.883], [-4.596, 0.712, -13.968], [-11.388, 0.651, -13.99], [-10.413, 4.884, -13.822], [-0.996, 3.976, -13.855], [-13.799, 1.578, -13.611], [-6.714, 6.193, -12.182], [-2.278, 2.063, -12.146], [-12.057, 3.169, -11.984], [-13.812, 5.74, -11.971], [-6.69, 2.774, -11.533], [-9.175, 4.666, -11.356], [-4.426, 4.609, -11.284], [-11.638, 1.8, -9.413], [-2.335, 1.66, -9.342], [-4.538, 6.461, -9.158], [-9.396, 0.078, -9.313], [-13.904, 0.091, -9.218], [-6.931, 1.478, -9.04], [0.018, 4.924, -6.983], [-9.322, 4.963, -6.969], [-4.64, 4.851, -6.855], [-11.578, 3.261, -6.979], [-7.024, 3.33, -6.913], [-2.299, 3.295, -6.966], [-11.598, 1.64, -4.639], [-6.959, 1.64, -4.639], [-2.32, 1.64, -4.639], [-9.278, 0.0, -4.639], [-4.639, 0.0, -4.639], [0.0, 0.0, -4.639], [-9.278, 4.92, -2.32], [-4.639, 4.92, -2.32], [0.0, 4.92, -2.32], [-6.959, 3.28, -2.32], [-2.32, 3.28, -2.32], [-11.598, 3.28, -2.32], [-6.959, 1.64, 0.0], [-2.32, 1.64, 0.0], [-11.598, 1.64, 0.0], [-4.639, 0.0, 0.0], [0.0, 0.0, 0.0], [-9.278, 0.0, 0.0], [-4.639, 4.92, 2.32], [0.0, 4.92, 2.32], [-9.278, 4.92, 2.32], [-2.32, 3.28, 2.32], [-11.598, 3.28, 2.32], [-6.959, 3.28, 2.32], [-2.32, 1.64, 4.639], [-11.598, 1.64, 4.639], [-6.959, 1.64, 4.639], [0.0, 0.0, 4.639], [-9.278, 0.0, 4.639], [-4.639, 0.0, 4.639], [0.025, 4.891, 6.908], [-9.245, 4.965, 7.0], [-4.682, 4.92, 6.956], [-11.532, 3.301, 6.939], [-6.986, 3.239, 7.012], [-2.343, 3.334, 6.899], [-13.844, 0.062, 9.146], [-2.338, 1.57, 9.104], [-4.734, 0.023, 9.262], [-11.534, 1.657, 9.24], [-9.229, 6.541, 9.4], [-6.975, 1.71, 9.43], [-2.379, 3.501, 11.117], [-13.902, 4.938, 11.416], [-11.575, 3.28, 11.58], [-4.717, 4.965, 11.598], [-9.22, 4.86, 11.698], [-6.919, 3.153, 11.96], [-0.161, 0.282, 13.451], [-2.472, 1.97, 13.498], [-11.475, 1.477, 13.783], [-4.13, 6.296, 14.056], [-9.375, 5.996, 14.324], [-7.555, 1.851, 14.461], [-9.528, 3.503, 15.803], [-2.599, 3.396, 15.88], [-12.948, 0.188, 15.932], [-11.911, 4.439, 16.039], [-4.944, 4.421, 15.979], [-6.032, 0.15, 15.948], [-1.394, 1.149, 16.081], [-0.91, 5.116, 16.675], [-11.293, 1.882, 16.842], [-7.918, 5.178, 16.794], [-4.404, 1.861, 16.851], [-3.264, 6.134, 16.868], [-6.756, 2.873, 16.85], [-10.246, 6.087, 16.969], [-13.691, 2.861, 16.971], [-9.229, 1.873, 18.354], [-6.832, 0.877, 18.387], [-5.788, 5.141, 18.347], [-3.295, 4.147, 18.417], [-12.744, 5.149, 18.402], [-2.297, 1.858, 18.399], [-10.272, 4.122, 18.476], [-13.722, 0.864, 18.456], [-3.952, 0.182, 19.378], [-0.472, 3.503, 19.402], [-10.901, 0.22, 19.376], [-7.424, 3.48, 19.376], [-1.553, 5.833, 19.398], [-11.993, 2.565, 19.477], [-8.496, 5.837, 19.413], [-5.049, 2.556, 19.421], [-13.023, 0.249, 20.867], [-9.507, 3.534, 20.871], [-6.056, 0.244, 20.838], [-2.59, 3.514, 20.867], [-1.563, 1.238, 20.972], [-12.007, 4.531, 20.975], [-8.496, 1.26, 20.932], [-5.058, 4.523, 20.967], [-0.938, 5.183, 21.878], [-11.37, 1.907, 21.897], [-7.862, 5.19, 21.892], [-4.425, 1.884, 21.912], [-3.337, 6.109, 21.935], [-13.778, 2.83, 21.968], [-10.267, 6.13, 21.895], [-6.782, 2.83, 21.99], [-2.343, 1.839, 23.389], [-12.751, 5.14, 23.361], [-9.246, 1.868, 23.342], [-5.778, 5.151, 23.426], [-13.774, 0.852, 23.474], [-10.278, 4.151, 23.429], [-6.777, 0.865, 23.517], [-3.325, 4.126, 23.466]]}}, {"contact_face": "(110)", "contact_strains_percent": [-5.4, -5.4], "area_angstrom2": 60.9, "formula": "Cd22Ga26Pd30Te22", "electron_barrier_eV": 0.2, "hole_barrier_eV": 1.04, "interface_energy_J_per_m2": 0.86, "rough_electron_barriers_at_the_semiconductors_upper_and_lower_faces_from_the_field_in_its_middle_eV": [0.01, 0.4], "k_mesh": [4, 4, 1], "largest_force_eV_per_angstrom": 0.047, "relaxation_settled": true, "thickest_mixed_layer_angstrom": 0.0, "contact_atoms": 56, "contact_atoms_over_3.6_angstrom_from_the_semiconductors": 34, "structure_from_the_learned_potential": {"lattice_angstrom": [[4.639, 6.561, 0.0], [-4.639, 6.561, 0.0], [0.547, 3.028, 38.23]], "species": ["Pd", "Pd", "Ga", "Ga", "Ga", "Ga", "Ga", "Ga", "Ga", "Ga", "Pd", "Pd", "Pd", "Pd", "Pd", "Pd", "Cd", "Cd", "Te", "Te", "Te", "Te", "Cd", "Cd", "Te", "Te", "Cd", "Cd", "Te", "Te", "Cd", "Cd", "Te", "Te", "Cd", "Cd", "Te", "Te", "Cd", "Cd", "Te", "Te", "Cd", "Cd", "Te", "Te", "Cd", "Cd", "Te", "Te", "Cd", "Cd", "Cd", "Cd", "Te", "Te", "Te", "Te", "Cd", "Cd", "Ga", "Ga", "Pd", "Pd", "Pd", "Pd", "Pd", "Pd", "Pd", "Pd", "Ga", "Ga", "Ga", "Ga", "Ga", "Ga", "Ga", "Ga", "Pd", "Pd", "Pd", "Pd", "Pd", "Pd", "Pd", "Pd", "Ga", "Ga", "Ga", "Ga", "Ga", "Ga", "Ga", "Ga", "Pd", "Pd", "Pd", "Pd", "Pd", "Pd"], "cartesian_positions_angstrom": [[-2.818, 5.822, -15.95], [1.824, 5.823, -15.945], [0.351, 7.844, -15.757], [0.345, 1.292, -15.744], [-0.478, 5.112, -15.135], [-0.474, 11.676, -15.13], [1.866, 3.474, -14.846], [1.871, 10.031, -14.842], [-1.943, 7.362, -14.062], [2.695, 7.374, -14.046], [-0.482, 9.39, -13.936], [-0.474, 2.843, -13.906], [-4.231, 6.78, -13.347], [0.406, 6.773, -13.348], [2.634, 5.038, -13.03], [-2.015, 5.038, -13.026], [-2.896, 9.008, -11.989], [1.673, 9.01, -11.986], [0.192, 4.895, -11.485], [0.19, 11.482, -11.47], [2.349, 8.211, -9.346], [-2.279, 8.211, -9.34], [0.039, 6.585, -9.157], [0.039, 0.045, -9.148], [-0.016, 11.451, -6.92], [-0.018, 4.884, -6.92], [-2.338, 9.825, -6.974], [-2.343, 3.258, -6.979], [-2.32, 8.201, -4.639], [2.32, 8.201, -4.639], [-4.639, 6.561, -4.639], [0.0, 6.561, -4.639], [0.0, 11.481, -2.32], [0.0, 4.92, -2.32], [-2.32, 9.841, -2.32], [-2.32, 3.28, -2.32], [-2.32, 8.201, 0.0], [2.32, 8.201, 0.0], [-4.639, 6.561, 0.0], [0.0, 6.561, 0.0], [0.0, 11.481, 2.32], [0.0, 4.92, 2.32], [-2.32, 9.841, 2.32], [-2.32, 3.28, 2.32], [-2.32, 8.201, 4.639], [2.32, 8.201, 4.639], [-4.639, 6.561, 4.639], [0.0, 6.561, 4.639], [0.018, 11.473, 6.958], [0.019, 4.912, 6.959], [-2.297, 9.837, 6.944], [-2.297, 3.277, 6.943], [0.009, 6.651, 9.163], [0.011, 0.088, 9.163], [2.338, 8.258, 9.318], [-2.303, 8.259, 9.321], [0.22, 11.594, 11.622], [0.221, 5.036, 11.624], [-2.238, 3.132, 11.834], [-2.24, 9.689, 11.842], [-1.4, 7.259, 13.074], [3.234, 7.264, 13.08], [0.051, 9.262, 13.252], [0.045, 2.705, 13.253], [-3.678, 6.601, 13.766], [0.96, 6.599, 13.776], [3.259, 4.955, 14.197], [-1.381, 4.956, 14.201], [-2.304, 8.883, 14.914], [2.335, 8.885, 14.923], [0.913, 10.931, 15.018], [0.913, 4.367, 15.021], [0.056, 1.646, 15.643], [0.054, 8.208, 15.644], [-2.272, 6.562, 16.029], [2.369, 6.56, 16.03], [-1.412, 3.899, 16.682], [-1.412, 10.458, 16.677], [0.043, 12.479, 16.855], [0.043, 5.92, 16.854], [0.952, 9.861, 17.564], [0.952, 3.301, 17.564], [3.273, 8.191, 17.852], [-1.367, 8.191, 17.853], [-2.282, 5.576, 18.552], [2.358, 5.576, 18.552], [0.9, 7.603, 18.731], [-3.74, 7.603, 18.734], [0.06, 11.472, 19.36], [0.06, 4.912, 19.358], [-2.257, 3.253, 19.761], [-2.258, 9.815, 19.762], [3.222, 7.162, 20.376], [-1.419, 7.162, 20.375], [0.048, 9.174, 20.58], [0.048, 2.615, 20.583], [0.951, 6.556, 21.226], [-3.689, 6.556, 21.23], [3.271, 4.884, 21.533], [-1.366, 4.885, 21.531]]}, "structure_relaxed_in_r2scan": {"lattice_angstrom": [[4.639, 6.561, 0.0], [-4.639, 6.561, 0.0], [0.561, 3.091, 38.245]], "species": ["Pd", "Pd", "Ga", "Ga", "Ga", "Ga", "Ga", "Ga", "Ga", "Ga", "Pd", "Pd", "Pd", "Pd", "Pd", "Pd", "Cd", "Cd", "Te", "Te", "Te", "Te", "Cd", "Cd", "Te", "Te", "Cd", "Cd", "Te", "Te", "Cd", "Cd", "Te", "Te", "Cd", "Cd", "Te", "Te", "Cd", "Cd", "Te", "Te", "Cd", "Cd", "Te", "Te", "Cd", "Cd", "Te", "Te", "Cd", "Cd", "Cd", "Cd", "Te", "Te", "Te", "Te", "Cd", "Cd", "Ga", "Ga", "Pd", "Pd", "Pd", "Pd", "Pd", "Pd", "Pd", "Pd", "Ga", "Ga", "Ga", "Ga", "Ga", "Ga", "Ga", "Ga", "Pd", "Pd", "Pd", "Pd", "Pd", "Pd", "Pd", "Pd", "Ga", "Ga", "Ga", "Ga", "Ga", "Ga", "Ga", "Ga", "Pd", "Pd", "Pd", "Pd", "Pd", "Pd"], "cartesian_positions_angstrom": [[-2.837, 5.809, -15.939], [1.803, 5.811, -15.939], [0.339, 7.841, -15.758], [0.338, 1.282, -15.754], [-0.495, 5.089, -15.178], [-0.495, 11.651, -15.176], [1.87, 3.448, -14.866], [1.87, 10.008, -14.862], [-1.931, 7.367, -14.085], [2.708, 7.369, -14.079], [-0.477, 9.379, -13.892], [-0.475, 2.82, -13.884], [-4.207, 6.755, -13.342], [0.432, 6.755, -13.341], [2.673, 5.046, -13.068], [-1.966, 5.048, -13.067], [-2.872, 9.043, -12.018], [1.751, 9.046, -12.017], [0.177, 4.896, -11.429], [0.176, 11.466, -11.425], [2.341, 8.216, -9.328], [-2.293, 8.216, -9.326], [0.026, 6.59, -9.157], [0.027, 0.041, -9.156], [-0.02, 11.457, -6.904], [-0.022, 4.892, -6.902], [-2.343, 9.829, -6.99], [-2.347, 3.266, -6.991], [-2.32, 8.201, -4.639], [2.32, 8.201, -4.639], [-4.639, 6.561, -4.639], [0.0, 6.561, -4.639], [0.0, 11.481, -2.32], [0.0, 4.92, -2.32], [-2.32, 9.841, -2.32], [-2.32, 3.28, -2.32], [-2.32, 8.201, 0.0], [2.32, 8.201, 0.0], [-4.639, 6.561, 0.0], [0.0, 6.561, 0.0], [0.0, 11.481, 2.32], [0.0, 4.92, 2.32], [-2.32, 9.841, 2.32], [-2.32, 3.28, 2.32], [-2.32, 8.201, 4.639], [2.32, 8.201, 4.639], [-4.639, 6.561, 4.639], [0.0, 6.561, 4.639], [0.012, 11.47, 6.944], [0.012, 4.909, 6.945], [-2.307, 9.827, 6.958], [-2.307, 3.266, 6.958], [0.002, 6.637, 9.172], [0.003, 0.076, 9.173], [2.332, 8.247, 9.306], [-2.307, 8.249, 9.307], [0.17, 11.556, 11.61], [0.171, 4.996, 11.61], [-2.24, 3.144, 11.836], [-2.241, 9.702, 11.839], [-1.414, 7.25, 13.079], [3.224, 7.252, 13.08], [0.058, 9.241, 13.248], [0.056, 2.681, 13.249], [-3.68, 6.574, 13.783], [0.959, 6.573, 13.783], [3.279, 4.952, 14.174], [-1.361, 4.952, 14.174], [-2.293, 8.864, 14.905], [2.346, 8.864, 14.907], [0.926, 10.9, 15.057], [0.926, 4.339, 15.058], [0.067, 1.654, 15.662], [0.066, 8.214, 15.662], [-2.281, 6.54, 16.039], [2.358, 6.54, 16.039], [-1.402, 3.892, 16.709], [-1.403, 10.453, 16.708], [0.032, 12.473, 16.838], [0.032, 5.912, 16.839], [0.972, 9.862, 17.59], [0.972, 3.302, 17.591], [3.282, 8.197, 17.821], [-1.358, 8.197, 17.821], [-2.307, 5.602, 18.543], [2.333, 5.603, 18.544], [0.889, 7.617, 18.732], [-3.75, 7.617, 18.733], [0.04, 11.499, 19.361], [0.04, 4.939, 19.36], [-2.262, 3.259, 19.769], [-2.262, 9.819, 19.768], [3.225, 7.19, 20.359], [-1.414, 7.189, 20.358], [0.037, 9.194, 20.599], [0.038, 2.635, 20.6], [0.974, 6.584, 21.243], [-3.665, 6.585, 21.243], [3.278, 4.932, 21.517], [-1.36, 4.934, 21.519]]}}, {"contact_face": "(110)", "contact_strains_percent": [-5.4, -5.4], "area_angstrom2": 91.3, "formula": "Cd39Ga40Pd48Te39", "electron_barrier_eV": 0.22, "hole_barrier_eV": 1.02, "interface_energy_J_per_m2": 1.02, "k_mesh": [4, 2, 1], "largest_force_eV_per_angstrom": 0.063, "relaxation_settled": true, "thickest_mixed_layer_angstrom": 0.5, "contact_atoms": 88, "contact_atoms_over_3.6_angstrom_from_the_semiconductors": 58, "structure_from_the_learned_potential": {"lattice_angstrom": [[4.639, 6.561, 0.0], [-9.278, 6.561, 0.0], [-2.428, 2.378, 43.561]], "species": ["Ga", "Ga", "Ga", "Ga", "Ga", "Ga", "Ga", "Ga", "Ga", "Pd", "Pd", "Pd", "Pd", "Pd", "Pd", "Pd", "Pd", "Pd", "Pd", "Pd", "Pd", "Ga", "Ga", "Ga", "Cd", "Cd", "Cd", "Te", "Pd", "Te", "Te", "Te", "Te", "Te", "Cd", "Cd", "Cd", "Te", "Cd", "Cd", "Cd", "Te", "Te", "Te", "Te", "Te", "Cd", "Cd", "Cd", "Te", "Te", "Te", "Cd", "Cd", "Cd", "Te", "Te", "Te", "Cd", "Cd", "Cd", "Te", "Te", "Te", "Cd", "Cd", "Cd", "Te", "Te", "Te", "Cd", "Cd", "Cd", "Te", "Te", "Te", "Cd", "Cd", "Cd", "Te", "Te", "Te", "Cd", "Cd", "Cd", "Te", "Cd", "Cd", "Cd", "Te", "Te", "Cd", "Te", "Te", "Cd", "Te", "Cd", "Te", "Te", "Cd", "Cd", "Cd", "Te", "Ga", "Pd", "Pd", "Pd", "Pd", "Pd", "Pd", "Pd", "Pd", "Pd", "Pd", "Pd", "Ga", "Ga", "Ga", "Ga", "Ga", "Ga", "Ga", "Ga", "Ga", "Ga", "Ga", "Ga", "Pd", "Pd", "Pd", "Pd", "Pd", "Pd", "Pd", "Pd", "Pd", "Pd", "Pd", "Pd", "Ga", "Ga", "Ga", "Ga", "Ga", "Ga", "Ga", "Ga", "Ga", "Ga", "Ga", "Ga", "Pd", "Pd", "Pd", "Pd", "Pd", "Pd", "Pd", "Pd", "Pd", "Pd", "Pd", "Pd", "Ga", "Ga", "Ga"], "cartesian_positions_angstrom": [[1.439, 5.105, -18.631], [-6.313, 7.302, -18.613], [-0.035, 9.494, -18.54], [-0.96, 6.736, -18.285], [-2.425, 11.138, -18.236], [0.601, 2.392, -18.179], [-3.135, 5.091, -17.514], [-4.691, 9.459, -17.456], [3.082, 7.334, -17.452], [-2.278, 8.764, -17.556], [-8.468, 6.541, -17.418], [-0.731, 4.389, -17.357], [-4.521, 7.035, -16.809], [3.264, 4.893, -16.77], [0.866, 6.557, -16.633], [-2.863, 2.706, -16.572], [-6.853, 8.732, -16.468], [-5.236, 4.286, -16.394], [-3.343, 10.78, -15.792], [-1.941, 6.618, -15.781], [-0.239, 2.064, -15.567], [-6.655, 6.308, -15.589], [-0.355, 8.515, -15.466], [1.225, 4.293, -15.469], [-1.578, 4.261, -14.551], [-4.992, 12.488, -14.426], [-4.147, 5.831, -14.265], [-2.794, 8.723, -14.127], [0.31, 6.155, -14.015], [-7.396, 8.268, -13.809], [2.251, 8.096, -13.732], [-4.668, 11.555, -11.687], [0.015, 4.995, -11.628], [-4.598, 4.948, -11.625], [-2.325, 9.93, -11.56], [2.334, 3.377, -11.435], [-2.264, 3.307, -11.392], [-2.312, 8.256, -9.292], [-4.649, 13.104, -9.305], [-4.613, 6.616, -9.29], [-0.021, 6.595, -9.272], [-6.969, 8.181, -9.25], [2.322, 8.182, -9.176], [-4.638, 4.948, -6.988], [-4.64, 11.483, -6.975], [0.005, 4.934, -6.974], [-2.313, 9.862, -6.93], [-6.956, 9.846, -6.934], [-2.318, 3.325, -6.896], [-2.32, 8.201, -4.639], [-6.959, 8.201, -4.639], [-2.32, 1.64, -4.639], [-4.639, 6.561, -4.639], [-9.278, 6.561, -4.639], [0.0, 6.561, -4.639], [-4.639, 4.92, -2.32], [-4.639, 11.481, -2.32], [0.0, 4.92, -2.32], [-2.32, 9.841, -2.32], [-6.959, 9.841, -2.32], [-2.32, 3.28, -2.32], [-2.32, 8.201, 0.0], [-6.959, 8.201, 0.0], [-2.32, 1.64, 0.0], [-4.639, 6.561, 0.0], [-9.278, 6.561, 0.0], [0.0, 6.561, 0.0], [-4.639, 4.92, 2.32], [-4.639, 11.481, 2.32], [0.0, 4.92, 2.32], [-2.32, 9.841, 2.32], [-6.959, 9.841, 2.32], [-2.32, 3.28, 2.32], [-2.32, 8.201, 4.639], [-6.959, 8.201, 4.639], [-2.32, 1.64, 4.639], [-4.639, 6.561, 4.639], [-9.278, 6.561, 4.639], [0.0, 6.561, 4.639], [-4.661, 4.94, 6.983], [-4.634, 11.464, 6.962], [0.002, 4.927, 6.949], [-2.321, 9.823, 6.969], [-6.963, 9.833, 6.96], [-2.33, 3.334, 6.886], [2.368, 8.149, 9.124], [-4.682, 6.659, 9.247], [0.018, 6.583, 9.243], [-9.213, 6.517, 9.285], [-6.984, 8.262, 9.335], [-2.321, 8.206, 9.339], [-2.287, 3.424, 11.198], [-4.707, 4.851, 11.49], [0.02, 5.001, 11.597], [-2.455, 9.822, 11.656], [-4.676, 11.564, 11.688], [-6.961, 9.861, 11.719], [-2.424, 1.968, 13.667], [-6.549, 7.917, 13.852], [1.471, 5.849, 14.03], [-4.145, 5.514, 14.102], [-4.179, 12.776, 14.285], [-2.426, 8.804, 14.405], [-0.796, 4.298, 14.983], [1.557, 3.434, 15.126], [-0.018, 7.951, 15.208], [-0.652, 1.79, 15.732], [-2.151, 6.236, 15.799], [-4.564, 7.787, 15.899], [-3.724, 10.581, 15.915], [-2.994, 3.528, 15.976], [3.234, 5.592, 16.2], [-7.308, 7.644, 16.622], [-1.115, 9.982, 16.79], [0.477, 5.559, 16.83], [-5.885, 9.774, 16.86], [1.858, 7.669, 16.874], [-4.366, 5.487, 16.912], [0.628, 3.091, 17.546], [-7.113, 5.339, 17.583], [-0.906, 7.528, 17.593], [-0.143, 0.4, 17.913], [-3.288, 9.11, 17.917], [-1.749, 4.788, 17.918], [-3.967, 3.116, 18.535], [-5.545, 7.472, 18.486], [2.233, 5.284, 18.617], [-3.134, 6.769, 18.748], [-4.666, 11.115, 18.763], [-1.582, 2.393, 18.725], [-5.282, 5.038, 19.46], [-6.835, 9.398, 19.428], [0.909, 7.232, 19.473], [-1.442, 8.851, 19.763], [-7.626, 6.662, 19.775], [0.101, 4.475, 19.741], [-2.67, 4.462, 20.442], [-4.226, 8.821, 20.438], [3.527, 6.657, 20.45], [-2.794, 10.88, 20.624], [0.291, 2.145, 20.607], [-1.249, 6.508, 20.615], [-4.058, 6.408, 21.249], [-5.595, 10.781, 21.248], [-2.507, 2.049, 21.259], [-4.83, 3.673, 21.666], [-6.39, 8.038, 21.637], [1.347, 5.861, 21.654], [-2.446, 8.55, 22.271], [-8.618, 6.353, 22.278], [-0.899, 4.18, 22.279], [-6.226, 5.65, 22.475], [1.493, 3.477, 22.436], [-0.054, 7.845, 22.45], [-3.756, 10.492, 23.122], [-0.663, 1.742, 23.113], [-2.223, 6.111, 23.129], [-4.567, 7.735, 23.442], [3.168, 5.568, 23.44], [-3.008, 3.373, 23.486], [-1.13, 9.922, 24.175], [-7.326, 7.722, 24.144], [0.402, 5.538, 24.185], [-5.945, 9.79, 24.298], [1.823, 7.594, 24.321], [-4.36, 5.421, 24.395]]}, "structure_relaxed_in_r2scan": {"lattice_angstrom": [[4.639, 6.561, 0.0], [-9.278, 6.561, 0.0], [-2.42, 2.382, 43.613]], "species": ["Ga", "Ga", "Ga", "Ga", "Ga", "Ga", "Ga", "Ga", "Ga", "Pd", "Pd", "Pd", "Pd", "Pd", "Pd", "Pd", "Pd", "Pd", "Pd", "Pd", "Pd", "Ga", "Ga", "Ga", "Cd", "Cd", "Cd", "Te", "Pd", "Te", "Te", "Te", "Te", "Te", "Cd", "Cd", "Cd", "Te", "Cd", "Cd", "Cd", "Te", "Te", "Te", "Te", "Te", "Cd", "Cd", "Cd", "Te", "Te", "Te", "Cd", "Cd", "Cd", "Te", "Te", "Te", "Cd", "Cd", "Cd", "Te", "Te", "Te", "Cd", "Cd", "Cd", "Te", "Te", "Te", "Cd", "Cd", "Cd", "Te", "Te", "Te", "Cd", "Cd", "Cd", "Te", "Te", "Te", "Cd", "Cd", "Cd", "Te", "Cd", "Cd", "Cd", "Te", "Te", "Cd", "Te", "Te", "Cd", "Te", "Cd", "Te", "Te", "Cd", "Cd", "Cd", "Te", "Ga", "Pd", "Pd", "Pd", "Pd", "Pd", "Pd", "Pd", "Pd", "Pd", "Pd", "Pd", "Ga", "Ga", "Ga", "Ga", "Ga", "Ga", "Ga", "Ga", "Ga", "Ga", "Ga", "Ga", "Pd", "Pd", "Pd", "Pd", "Pd", "Pd", "Pd", "Pd", "Pd", "Pd", "Pd", "Pd", "Ga", "Ga", "Ga", "Ga", "Ga", "Ga", "Ga", "Ga", "Ga", "Ga", "Ga", "Ga", "Pd", "Pd", "Pd", "Pd", "Pd", "Pd", "Pd", "Pd", "Pd", "Pd", "Pd", "Pd", "Ga", "Ga", "Ga"], "cartesian_positions_angstrom": [[1.424, 5.132, -18.679], [-6.333, 7.299, -18.649], [-0.056, 9.491, -18.564], [-0.986, 6.731, -18.315], [-2.446, 11.142, -18.276], [0.588, 2.394, -18.219], [-3.124, 5.084, -17.562], [-4.694, 9.503, -17.539], [3.065, 7.361, -17.484], [-2.296, 8.765, -17.563], [-8.48, 6.546, -17.413], [-0.731, 4.385, -17.351], [-4.524, 7.047, -16.835], [3.246, 4.902, -16.775], [0.847, 6.563, -16.649], [-2.864, 2.698, -16.488], [-6.848, 8.726, -16.499], [-5.222, 4.285, -16.439], [-3.317, 10.743, -15.788], [-1.99, 6.607, -15.806], [-0.2, 2.062, -15.589], [-6.647, 6.284, -15.635], [-0.427, 8.517, -15.463], [1.231, 4.32, -15.445], [-1.566, 4.276, -14.543], [-4.97, 12.468, -14.424], [-4.167, 5.785, -14.276], [-2.849, 8.663, -14.058], [0.296, 6.2, -14.011], [-7.349, 8.214, -13.811], [2.33, 8.103, -13.695], [-4.64, 11.542, -11.659], [0.024, 5.02, -11.611], [-4.586, 4.937, -11.603], [-2.298, 9.899, -11.55], [2.336, 3.398, -11.473], [-2.241, 3.309, -11.393], [-2.31, 8.244, -9.262], [-4.648, 13.101, -9.309], [-4.623, 6.617, -9.301], [-0.009, 6.595, -9.267], [-6.971, 8.191, -9.264], [2.331, 8.188, -9.16], [-4.637, 4.953, -6.979], [-4.639, 11.486, -6.961], [0.012, 4.933, -6.956], [-2.313, 9.866, -6.937], [-6.953, 9.839, -6.956], [-2.316, 3.328, -6.906], [-2.32, 8.201, -4.639], [-6.959, 8.201, -4.639], [-2.32, 1.64, -4.639], [-4.639, 6.561, -4.639], [-9.278, 6.561, -4.639], [0.0, 6.561, -4.639], [-4.639, 4.92, -2.32], [-4.639, 11.481, -2.32], [0.0, 4.92, -2.32], [-2.32, 9.841, -2.32], [-6.959, 9.841, -2.32], [-2.32, 3.28, -2.32], [-2.32, 8.201, 0.0], [-6.959, 8.201, 0.0], [-2.32, 1.64, 0.0], [-4.639, 6.561, 0.0], [-9.278, 6.561, 0.0], [0.0, 6.561, 0.0], [-4.639, 4.92, 2.32], [-4.639, 11.481, 2.32], [0.0, 4.92, 2.32], [-2.32, 9.841, 2.32], [-6.959, 9.841, 2.32], [-2.32, 3.28, 2.32], [-2.32, 8.201, 4.639], [-6.959, 8.201, 4.639], [-2.32, 1.64, 4.639], [-4.639, 6.561, 4.639], [-9.278, 6.561, 4.639], [0.0, 6.561, 4.639], [-4.658, 4.947, 6.975], [-4.628, 11.458, 6.933], [0.005, 4.93, 6.94], [-2.314, 9.822, 6.979], [-6.961, 9.834, 6.969], [-2.33, 3.337, 6.895], [2.371, 8.151, 9.11], [-4.678, 6.667, 9.249], [0.025, 6.579, 9.25], [-9.205, 6.528, 9.248], [-6.98, 8.272, 9.333], [-2.311, 8.205, 9.327], [-2.28, 3.421, 11.204], [-4.694, 4.858, 11.464], [0.019, 5.001, 11.583], [-2.451, 9.819, 11.664], [-4.682, 11.545, 11.593], [-6.97, 9.858, 11.759], [-2.411, 1.948, 13.653], [-6.587, 7.843, 13.804], [1.507, 5.836, 14.031], [-4.092, 5.486, 14.087], [-4.235, 12.726, 14.216], [-2.414, 8.843, 14.394], [-0.801, 4.294, 14.981], [1.57, 3.407, 15.109], [-0.004, 7.932, 15.213], [-0.636, 1.768, 15.725], [-2.151, 6.229, 15.796], [-4.578, 7.763, 15.842], [-3.744, 10.586, 15.92], [-2.98, 3.517, 15.984], [3.242, 5.592, 16.196], [-7.296, 7.634, 16.624], [-1.122, 10.01, 16.745], [0.474, 5.544, 16.819], [-5.891, 9.763, 16.886], [1.853, 7.664, 16.916], [-4.36, 5.494, 16.915], [0.625, 3.089, 17.55], [-7.126, 5.333, 17.604], [-0.903, 7.518, 17.603], [-0.164, 0.41, 17.934], [-3.277, 9.133, 17.936], [-1.752, 4.802, 17.953], [-3.967, 3.102, 18.521], [-5.538, 7.459, 18.517], [2.241, 5.291, 18.633], [-3.142, 6.783, 18.722], [-4.674, 11.118, 18.769], [-1.579, 2.406, 18.749], [-5.272, 5.022, 19.469], [-6.84, 9.369, 19.428], [0.916, 7.219, 19.506], [-1.424, 8.842, 19.748], [-7.628, 6.648, 19.769], [0.107, 4.468, 19.719], [-2.672, 4.487, 20.454], [-4.225, 8.835, 20.436], [3.524, 6.679, 20.464], [-2.787, 10.879, 20.651], [0.298, 2.155, 20.636], [-1.244, 6.517, 20.636], [-4.077, 6.42, 21.248], [-5.612, 10.783, 21.246], [-2.518, 2.065, 21.274], [-4.843, 3.682, 21.667], [-6.419, 8.059, 21.661], [1.338, 5.868, 21.677], [-2.453, 8.555, 22.273], [-8.635, 6.355, 22.291], [-0.909, 4.178, 22.281], [-6.247, 5.663, 22.496], [1.468, 3.489, 22.499], [-0.075, 7.861, 22.477], [-3.75, 10.484, 23.161], [-0.664, 1.729, 23.155], [-2.224, 6.096, 23.161], [-4.564, 7.72, 23.427], [3.17, 5.552, 23.445], [-3.011, 3.369, 23.49], [-1.128, 9.946, 24.216], [-7.314, 7.721, 24.196], [0.39, 5.564, 24.22], [-5.924, 9.781, 24.292], [1.832, 7.603, 24.33], [-4.357, 5.434, 24.415]]}}, {"contact_face": "(110)", "contact_strains_percent": [-5.4, -5.4], "area_angstrom2": 91.3, "formula": "Cd35Ga41Pd47Te36", "electron_barrier_eV": 0.24, "hole_barrier_eV": 1.0, "interface_energy_J_per_m2": 1.03, "rough_electron_barriers_at_the_semiconductors_upper_and_lower_faces_from_the_field_in_its_middle_eV": [0.29, 0.19], "k_mesh": [4, 2, 1], "largest_force_eV_per_angstrom": 0.063, "relaxation_settled": true, "thickest_mixed_layer_angstrom": 0.0, "contact_atoms": 88, "contact_atoms_over_3.6_angstrom_from_the_semiconductors": 57, "structure_from_the_learned_potential": {"lattice_angstrom": [[4.639, 6.561, 0.0], [-9.278, 6.561, 0.0], [-2.266, 3.68, 41.127]], "species": ["Ga", "Ga", "Ga", "Ga", "Ga", "Ga", "Ga", "Ga", "Pd", "Ga", "Pd", "Pd", "Pd", "Pd", "Pd", "Pd", "Pd", "Pd", "Pd", "Pd", "Ga", "Ga", "Pd", "Ga", "Ga", "Cd", "Cd", "Te", "Te", "Cd", "Te", "Te", "Te", "Cd", "Cd", "Te", "Cd", "Te", "Cd", "Te", "Cd", "Te", "Cd", "Te", "Te", "Te", "Cd", "Cd", "Cd", "Te", "Te", "Te", "Cd", "Cd", "Cd", "Te", "Te", "Te", "Cd", "Cd", "Cd", "Te", "Te", "Te", "Cd", "Cd", "Cd", "Te", "Te", "Te", "Cd", "Cd", "Cd", "Te", "Te", "Te", "Cd", "Cd", "Cd", "Te", "Te", "Te", "Cd", "Cd", "Cd", "Cd", "Cd", "Cd", "Te", "Te", "Te", "Te", "Cd", "Te", "Te", "Cd", "Ga", "Pd", "Pd", "Pd", "Pd", "Pd", "Pd", "Pd", "Pd", "Pd", "Ga", "Ga", "Pd", "Ga", "Pd", "Ga", "Ga", "Ga", "Ga", "Ga", "Ga", "Ga", "Ga", "Ga", "Pd", "Pd", "Pd", "Pd", "Pd", "Pd", "Pd", "Pd", "Pd", "Pd", "Pd", "Pd", "Ga", "Ga", "Ga", "Ga", "Ga", "Ga", "Ga", "Ga", "Ga", "Ga", "Ga", "Ga", "Pd", "Pd", "Pd", "Pd", "Pd", "Pd", "Pd", "Pd", "Pd", "Pd", "Pd", "Pd", "Ga", "Ga", "Ga"], "cartesian_positions_angstrom": [[-2.458, 10.931, -18.67], [-0.948, 6.546, -18.651], [0.591, 2.2, -18.622], [1.42, 4.904, -18.299], [-0.132, 9.308, -18.287], [-6.282, 7.081, -18.284], [-4.071, 8.769, -17.616], [3.661, 6.632, -17.621], [1.267, 7.29, -17.619], [-2.474, 4.395, -17.532], [-6.444, 9.465, -17.55], [-4.897, 5.096, -17.462], [-4.282, 11.256, -16.823], [-2.777, 6.812, -16.771], [-1.204, 2.415, -16.698], [-8.119, 7.402, -16.523], [-1.973, 9.583, -16.452], [-0.372, 5.217, -16.436], [2.376, 5.195, -15.869], [-3.79, 2.998, -15.851], [-0.577, 7.58, -15.76], [-6.758, 5.371, -15.739], [-5.397, 7.453, -15.693], [0.894, 3.18, -15.551], [-5.448, 9.909, -15.044], [-3.903, 5.404, -14.588], [-4.833, 12.8, -14.308], [-3.042, 8.496, -14.174], [-2.32, 1.763, -14.006], [0.632, 5.828, -13.882], [-7.184, 8.14, -13.582], [-4.626, 4.936, -11.814], [-4.687, 11.62, -11.652], [-2.372, 9.964, -11.658], [-2.389, 3.202, -11.55], [-0.053, 4.861, -11.391], [2.361, 3.379, -11.29], [-2.339, 8.266, -9.374], [-4.575, 6.514, -9.4], [2.327, 8.212, -9.21], [-9.268, 6.597, -9.241], [-6.901, 8.14, -9.162], [-0.018, 6.661, -9.185], [-4.644, 4.944, -7.019], [-4.627, 11.48, -6.964], [-0.003, 4.928, -6.949], [-2.312, 9.83, -6.964], [-6.946, 9.871, -6.901], [-2.334, 3.32, -6.902], [-2.32, 8.201, -4.639], [-6.959, 8.201, -4.639], [-2.32, 1.64, -4.639], [-4.639, 6.561, -4.639], [-9.278, 6.561, -4.639], [0.0, 6.561, -4.639], [-4.639, 4.92, -2.32], [-4.639, 11.481, -2.32], [0.0, 4.92, -2.32], [-2.32, 9.841, -2.32], [-6.959, 9.841, -2.32], [-2.32, 3.28, -2.32], [-2.32, 8.201, 0.0], [-6.959, 8.201, 0.0], [-2.32, 1.64, 0.0], [-4.639, 6.561, 0.0], [-9.278, 6.561, 0.0], [0.0, 6.561, 0.0], [-4.639, 4.92, 2.32], [-4.639, 11.481, 2.32], [0.0, 4.92, 2.32], [-2.32, 9.841, 2.32], [-6.959, 9.841, 2.32], [-2.32, 3.28, 2.32], [-2.32, 8.201, 4.639], [-6.959, 8.201, 4.639], [-2.32, 1.64, 4.639], [-4.639, 6.561, 4.639], [-9.278, 6.561, 4.639], [0.0, 6.561, 4.639], [-4.649, 4.909, 6.917], [-4.629, 11.46, 6.965], [0.011, 4.909, 6.946], [-2.311, 9.824, 6.976], [-6.966, 9.814, 6.973], [-2.315, 3.313, 6.92], [-4.705, 6.737, 9.062], [-9.145, 6.677, 9.147], [0.018, 6.56, 9.227], [-2.286, 1.619, 9.212], [-2.311, 8.198, 9.323], [-6.923, 8.386, 9.483], [-4.826, 4.768, 11.205], [-2.377, 3.005, 11.616], [-4.71, 11.637, 11.647], [0.016, 5.054, 11.686], [-2.131, 8.883, 12.088], [-7.721, 7.328, 12.123], [-2.612, 5.552, 12.63], [-0.924, 0.944, 12.682], [-6.773, 5.08, 13.063], [1.061, 2.925, 13.255], [-0.441, 7.103, 13.394], [1.95, 5.533, 13.59], [-5.812, 7.787, 13.623], [-4.416, 3.351, 13.641], [-1.544, 3.367, 14.271], [-4.53, 5.743, 14.254], [1.704, 7.892, 14.314], [-3.061, 7.788, 14.394], [-6.02, 10.081, 14.375], [-4.591, 12.096, 14.405], [-3.163, 10.188, 14.991], [-0.098, 1.489, 15.037], [-1.712, 5.777, 15.061], [-7.056, 6.398, 15.392], [0.64, 4.234, 15.426], [-0.884, 8.562, 15.468], [2.871, 5.893, 16.083], [-4.845, 8.089, 16.106], [-3.303, 3.683, 16.048], [-7.24, 8.798, 16.274], [-5.662, 4.438, 16.222], [0.502, 6.601, 16.284], [-5.067, 10.517, 16.958], [-3.511, 6.137, 16.967], [-1.972, 1.762, 16.947], [-8.905, 6.698, 17.24], [-2.711, 8.891, 17.268], [-1.182, 4.503, 17.265], [1.589, 4.528, 17.966], [-6.135, 6.716, 17.935], [0.055, 8.91, 17.963], [-2.905, 11.224, 18.102], [-1.367, 6.848, 18.13], [0.176, 2.47, 18.123], [-6.29, 9.141, 18.756], [-4.752, 4.773, 18.75], [1.436, 6.956, 18.762], [-5.508, 11.877, 19.148], [-3.968, 7.504, 19.153], [-2.411, 3.132, 19.148], [-7.906, 6.991, 19.761], [-1.727, 9.188, 19.778], [-0.182, 4.808, 19.783], [-4.116, 9.896, 19.949], [-2.57, 5.522, 19.965], [-1.017, 1.138, 19.95], [-6.596, 5.063, 20.632], [-0.412, 7.242, 20.643], [1.146, 2.864, 20.628], [-5.791, 7.806, 20.96], [-4.243, 3.428, 20.926], [1.942, 5.608, 20.943], [-4.574, 12.188, 21.664], [-3.031, 7.83, 21.664], [-1.473, 3.45, 21.649], [-4.43, 5.779, 21.819], [1.752, 7.959, 21.805], [-5.985, 10.125, 21.851]]}, "structure_relaxed_in_r2scan": {"lattice_angstrom": [[4.639, 6.561, 0.0], [-9.278, 6.561, 0.0], [-2.264, 3.674, 41.181]], "species": ["Ga", "Ga", "Ga", "Ga", "Ga", "Ga", "Ga", "Ga", "Pd", "Ga", "Pd", "Pd", "Pd", "Pd", "Pd", "Pd", "Pd", "Pd", "Pd", "Pd", "Ga", "Ga", "Pd", "Ga", "Ga", "Cd", "Cd", "Te", "Te", "Cd", "Te", "Te", "Te", "Cd", "Cd", "Te", "Cd", "Te", "Cd", "Te", "Cd", "Te", "Cd", "Te", "Te", "Te", "Cd", "Cd", "Cd", "Te", "Te", "Te", "Cd", "Cd", "Cd", "Te", "Te", "Te", "Cd", "Cd", "Cd", "Te", "Te", "Te", "Cd", "Cd", "Cd", "Te", "Te", "Te", "Cd", "Cd", "Cd", "Te", "Te", "Te", "Cd", "Cd", "Cd", "Te", "Te", "Te", "Cd", "Cd", "Cd", "Cd", "Cd", "Cd", "Te", "Te", "Te", "Te", "Cd", "Te", "Te", "Cd", "Ga", "Pd", "Pd", "Pd", "Pd", "Pd", "Pd", "Pd", "Pd", "Pd", "Ga", "Ga", "Pd", "Ga", "Pd", "Ga", "Ga", "Ga", "Ga", "Ga", "Ga", "Ga", "Ga", "Ga", "Pd", "Pd", "Pd", "Pd", "Pd", "Pd", "Pd", "Pd", "Pd", "Pd", "Pd", "Pd", "Ga", "Ga", "Ga", "Ga", "Ga", "Ga", "Ga", "Ga", "Ga", "Ga", "Ga", "Ga", "Pd", "Pd", "Pd", "Pd", "Pd", "Pd", "Pd", "Pd", "Pd", "Pd", "Pd", "Pd", "Ga", "Ga", "Ga"], "cartesian_positions_angstrom": [[-2.436, 10.921, -18.692], [-0.938, 6.549, -18.687], [0.591, 2.194, -18.68], [1.432, 4.921, -18.345], [-0.121, 9.326, -18.294], [-6.255, 7.086, -18.315], [-4.08, 8.775, -17.658], [3.639, 6.61, -17.704], [1.265, 7.306, -17.605], [-2.478, 4.391, -17.536], [-6.451, 9.462, -17.553], [-4.885, 5.112, -17.423], [-4.284, 11.272, -16.834], [-2.769, 6.832, -16.752], [-1.203, 2.418, -16.738], [-8.144, 7.406, -16.598], [-1.975, 9.582, -16.46], [-0.351, 5.225, -16.484], [2.381, 5.194, -15.889], [-3.772, 2.997, -15.824], [-0.557, 7.577, -15.751], [-6.789, 5.373, -15.724], [-5.445, 7.459, -15.704], [0.891, 3.174, -15.569], [-5.449, 9.917, -15.048], [-3.939, 5.416, -14.586], [-4.883, 12.886, -14.351], [-3.045, 8.528, -14.184], [-2.443, 1.732, -13.881], [0.574, 5.806, -13.904], [-7.187, 8.139, -13.546], [-4.608, 4.965, -11.771], [-4.679, 11.632, -11.661], [-2.351, 9.991, -11.671], [-2.39, 3.218, -11.496], [-0.036, 4.84, -11.382], [2.388, 3.358, -11.307], [-2.339, 8.271, -9.375], [-4.586, 6.528, -9.374], [2.324, 8.193, -9.179], [-9.264, 6.582, -9.269], [-6.909, 8.147, -9.135], [-0.025, 6.65, -9.213], [-4.645, 4.941, -6.995], [-4.624, 11.487, -6.957], [-0.007, 4.937, -6.944], [-2.315, 9.828, -6.979], [-6.95, 9.881, -6.906], [-2.333, 3.319, -6.911], [-2.32, 8.201, -4.639], [-6.959, 8.201, -4.639], [-2.32, 1.64, -4.639], [-4.639, 6.561, -4.639], [-9.278, 6.561, -4.639], [0.0, 6.561, -4.639], [-4.639, 4.92, -2.32], [-4.639, 11.481, -2.32], [0.0, 4.92, -2.32], [-2.32, 9.841, -2.32], [-6.959, 9.841, -2.32], [-2.32, 3.28, -2.32], [-2.32, 8.201, 0.0], [-6.959, 8.201, 0.0], [-2.32, 1.64, 0.0], [-4.639, 6.561, 0.0], [-9.278, 6.561, 0.0], [0.0, 6.561, 0.0], [-4.639, 4.92, 2.32], [-4.639, 11.481, 2.32], [0.0, 4.92, 2.32], [-2.32, 9.841, 2.32], [-6.959, 9.841, 2.32], [-2.32, 3.28, 2.32], [-2.32, 8.201, 4.639], [-6.959, 8.201, 4.639], [-2.32, 1.64, 4.639], [-4.639, 6.561, 4.639], [-9.278, 6.561, 4.639], [0.0, 6.561, 4.639], [-4.649, 4.923, 6.925], [-4.618, 11.46, 6.934], [0.011, 4.91, 6.92], [-2.304, 9.824, 6.988], [-6.958, 9.829, 6.952], [-2.326, 3.322, 6.929], [-4.703, 6.742, 9.095], [-9.112, 6.684, 9.115], [0.036, 6.546, 9.221], [-2.27, 1.609, 9.181], [-2.298, 8.187, 9.31], [-6.909, 8.411, 9.396], [-4.812, 4.691, 11.186], [-2.343, 2.993, 11.604], [-4.683, 11.692, 11.609], [0.031, 5.013, 11.621], [-2.145, 8.892, 12.096], [-7.671, 7.376, 12.099], [-2.591, 5.519, 12.622], [-0.914, 0.944, 12.708], [-6.77, 5.062, 13.073], [1.022, 2.924, 13.308], [-0.431, 7.069, 13.403], [1.951, 5.523, 13.53], [-5.835, 7.774, 13.67], [-4.432, 3.339, 13.622], [-1.568, 3.346, 14.281], [-4.518, 5.743, 14.255], [1.7, 7.876, 14.316], [-3.054, 7.786, 14.38], [-6.038, 10.073, 14.382], [-4.594, 12.074, 14.386], [-3.174, 10.165, 15.006], [-0.115, 1.492, 15.077], [-1.74, 5.77, 15.091], [-7.056, 6.39, 15.42], [0.628, 4.25, 15.448], [-0.884, 8.554, 15.482], [2.862, 5.902, 16.09], [-4.839, 8.094, 16.125], [-3.32, 3.698, 16.081], [-7.241, 8.809, 16.274], [-5.669, 4.435, 16.214], [0.501, 6.599, 16.307], [-5.07, 10.547, 16.955], [-3.524, 6.162, 17.003], [-1.996, 1.782, 16.964], [-8.918, 6.718, 17.218], [-2.714, 8.912, 17.271], [-1.193, 4.516, 17.256], [1.587, 4.519, 17.977], [-6.147, 6.701, 17.933], [0.046, 8.894, 17.981], [-2.921, 11.231, 18.14], [-1.374, 6.848, 18.168], [0.16, 2.476, 18.15], [-6.278, 9.138, 18.761], [-4.751, 4.768, 18.754], [1.45, 6.955, 18.789], [-5.5, 11.863, 19.17], [-3.969, 7.495, 19.189], [-2.398, 3.114, 19.167], [-7.892, 6.993, 19.781], [-1.719, 9.19, 19.798], [-0.176, 4.806, 19.799], [-4.096, 9.886, 19.985], [-2.553, 5.512, 20.004], [-0.987, 1.122, 19.981], [-6.605, 5.081, 20.689], [-0.414, 7.249, 20.691], [1.147, 2.878, 20.669], [-5.801, 7.833, 20.98], [-4.248, 3.446, 20.91], [1.936, 5.621, 20.954], [-4.577, 12.171, 21.716], [-3.041, 7.827, 21.721], [-1.46, 3.427, 21.684], [-4.454, 5.782, 21.818], [1.746, 7.96, 21.816], [-5.992, 10.129, 21.872]]}}], "notes_on_the_results": {"notes": ["at electron barriers under 0.12 eV the Fermi level is inside r²SCAN's own conduction band, whose electrons may hold the barrier up", "the search could add or remove atoms at the chemical potentials given, as if from a reservoir, and the interface energy includes what that gained; had the two crystals been their only source, with pure elements left over, the same cells would give 1.32 J/m², or less if those elements reacted in turn", "the calculated gap is 0.2 to 0.4 eV narrower than the measured one"]}, "run_times": ["structure search with the learned potential PET-MAD, 4 runs (100 to 166 atoms): 737 to 1,241 s each on 16 vCPUs (AMD EPYC).", "r²SCAN relaxation in our DFT code, 3 runs (100 to 159 atoms): 89 to 275 s each on 16 vCPUs (AMD EPYC).", "r²SCAN single point in our DFT code (152 atoms): 580 s on 60 vCPUs (Intel Xeon).", "r²SCAN single point in our DFT code (100 atoms): 166 s on 16 vCPUs (AMD EPYC).", "r²SCAN relaxation in our DFT code (166 atoms): 325 s on 60 vCPUs (Intel Xeon).", "r²SCAN single point in our DFT code, 2 runs (159 to 166 atoms): 125 to 228 s each on 60 vCPUs (AMD EPYC)."]}